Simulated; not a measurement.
{"formula": "C4H7BrINS2", "space_group": "Cc", "property": "band gap", "method": {"name": "HSE06, without phonons or spin–orbit coupling, but for the values that name the coupling", "program": "dft", "known_error": ""}, "notes": ["The change that spin–orbit coupling makes to the gap is from HSE06 made self-consistent with it.", "Coordinates of k are in the reciprocal axes of the conventional cell."], "structure": {"cell": {"a": 15.274, "b": 5.824, "c": 12.001, "beta": 124.48}, "sites": [["C", "4a", 0, 0.0551, 0], ["C", "4a", 0.0308, 0.2161, 0.116], ["C", "4a", 0.3747, 0.1464, 0.3883], ["C", "4a", 0.398, 0.4084, 0.2474], ["H", "4a", 0.0469, 0.128, 0.2055], ["H", "4a", 0.0684, 0.0131, -0.0028], ["H", "4a", 0.0988, 0.322, 0.1429], ["H", "4a", 0.3144, 0.3819, 0.1677], ["H", "4a", 0.4151, 0.4083, 0.7579], ["H", "4a", 0.4475, 0.3189, 0.2218], ["H", "4a", 0.4645, 0.3943, 0.0041], ["N", "4a", 0.4215, 0.3243, 0.3753], ["S", "4a", 0.2832, 0.0142, 0.7525], ["S", "4a", 0.4179, 0.0913, 0.5539], ["I", "4a", 0.2073, 0.2844, 0.8496], ["Br", "4a", 0.1177, 0.4273, 0.4423]], "relaxed_in": "r²SCAN+rVV10", "starting_structure": "a measured one from the Crystallography Open Database"}, "values": {"band_gap_eV": 3.44, "gap_type": "direct", "valence_top_at": "zone-boundary point k = (1, 0, 0)", "conduction_bottom_at": "zone-boundary point k = (1, 0, 0)", "least_direct_gap_eV": 3.44, "band_gap_with_spin_orbit_eV": 3.38, "least_direct_gap_with_spin_orbit_eV": 3.38}, "ground_state": {"method": "r²SCAN+rVV10", "program": "dft", "energy_above_hull_meV_per_atom": 165, "band_gap_eV": 2.64, "band_gap_with_spin_orbit_eV": 2.6, "magnetic_order": "none"}, "notes_on_the_results": {"notes": ["The remaining notes are on the crystal's structure and ground state.", "Its volume ends 6% smaller than in the measured structure from which it began. The calculation leaves out thermal and zero-point expansion."]}, "run_times": {"this_property": ["HSE06 single point (32 atoms, 24 k-points): 23 s on 16 vCPUs (AMD EPYC).", "HSE06 single point with band energies (32 atoms, 12 k-points, bands at 1 k-point): 10 s on 16 vCPUs (AMD EPYC).", "HSE06+SOC single point with band energies (32 atoms, 12 k-points, bands at 1 k-point): 78 s on 32 vCPUs (Intel Xeon).", "Together these used 50 vCPU-minutes."]}}